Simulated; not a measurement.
{"formula": "CsSrAsCl6", "space_group": "P312", "property": "refractive index and optical absorption", "method": {"name": "r²SCAN+rVV10 by independent particles, moved to HSE06's gap, without excitons, local fields, phonons or spin–orbit coupling", "program": "dft", "known_error": "In our tests on 54 crystals with direct gaps over 1.2 eV, it missed the refractive index measured below the gap by 3% on average, while Abbe numbers were about a quarter too high, and absorption near the edge was often only half the measured."}, "notes": ["The onsets rest on HSE06's gap, which is too narrow in such halides, and leave out excitons, which lower a real edge and so take back part of that error. In our tests on five, that gap lay from 1.5 eV under the measured edge of absorption to 0.3 above it.", "Coordinates of k are in the reciprocal axes of the conventional cell.", "The remaining notes are on the crystal's structure and ground state.", "The gap of a halide in r²SCAN+rVV10 is typically 25 to 35% too narrow, by our tests."], "caution": "Some of these results are doubtful; see the notes after them.", "structure": {"cell": {"a": 7.075, "c": 7.373}, "sites": [["Cs", "1a", 0, 0, 0], ["Sr", "1d", "1/3", "2/3", 0.5], ["As", "1f", "2/3", "1/3", 0.5], ["Cl", "6l", 0.3884, 0.0392, 0.7006]], "relaxed_in": "r²SCAN+rVV10", "starting_structure": "a calculated one from the Alexandria database"}, "values": {"refractive_index_at_long_wavelengths": 1.78, "electronic_permittivity": 3.17, "refractive_index_at_589_nm": 1.84, "refractive_index_at_589_nm_by_polarisation": {"across c": 1.84, "along c": 1.83}, "birefringence_at_long_wavelengths": 0.008, "birefringence_at_589_nm": 0.01, "abbe_number": 19, "onset_of_direct_absorption_at_1_per_μm_eV": 4.61, "onset_above_band_gap_eV": 0.09, "onset_of_direct_absorption_at_10_per_μm_eV": 4.64, "direct_absorption_at_589_nm_per_μm": 0, "efficiency_of_an_ideal_solar_cell_0.5_μm_thick_by_direct_absorption_percent": 0.0}, "ground_state": {"method": "r²SCAN+rVV10", "program": "dft", "energy_above_hull_meV_per_atom": 118, "magnetic_order": "none"}, "notes_on_the_results": {"notes": ["Every transition is moved up by 0.65 eV, which makes the least direct gap 4.61 eV, as in HSE06. The band gap in HSE06 is 4.53 eV, and without phonons nothing is absorbed between the two.", "The transition across r²SCAN+rVV10's least direct gap, at a point near k = (0.33, 0.33, 0.29), is allowed: its Kane energy 2|p|²/m is 1.32 eV, as a mean over polarisations (2.0 across c and 0.00 along c).", "The polarisations' onsets lie close together: their spread, from where one reaches 1 per μm to where all do, is 0.05 eV.", "Up to 12 eV, the mean ε₂, smoothed by 0.1 eV, has peaks of 8.4 at 4.9 eV, 9.8 at 6.7 eV, 2.6 at 8.7 eV and 3.2 at 11.2 eV.", "Spin–orbit coupling, which is left out, narrows the least direct gap by 0.10 eV, and may move the onsets by as much."]}, "run_times": {"this_property": ["HSE06 single point with band energies (9 atoms, 3×3×3 k-mesh, bands at 5 k-points): 43 s on 16 vCPUs (Intel Xeon).", "r²SCAN+rVV10 single point with independent-particle optics (9 atoms, 4×4×4 k-mesh, 98 bands, k·p interpolation between the k-points): 49 s on 4 vCPUs (Intel Xeon).", "r²SCAN+rVV10 single point with independent-particle optics (9 atoms, 4×4×4 k-mesh, 1 k-point for the optics, 31 empty bands): 38 s on 4 vCPUs (Intel Xeon).", "Together these used 17 vCPU-minutes."]}}